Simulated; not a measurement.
{"formula": "MgRuAl11", "space_group": "C2/m", "property": "relaxed structure and formation energy", "method": {"name": "r²SCAN", "program": "dft", "known_error": "On alloys and other crystals with few anions or none in our tests, it missed measured formation enthalpies by 0.05 eV per atom and volumes by 1.5% on average. Its competing phases and elements may have used any of our builds. Put on one zero, their energies agreed within 0.13 meV per atom in nine of ten, but about one magnetic run in fifty ended in another state."}, "notes": ["A learned potential took the relaxation's first steps, and DFT finished it. No distortion of lower symmetry was looked for, except any that an order of spins or orbitals brings, so the crystal may be unstable against one.", "The hull is built from a list of measured and predicted phases of these elements, in the same method. Most of those were relaxed by a learned potential and then loosely by DFT, which in a few left the potential's cell as it was.", "In our tests the cohesive energies of 22 transition metals missed by 0.4 eV per atom on average, and a compound carries its elements' errors in proportion.", "The states at the Fermi level are averaged over about 0.1 eV.", "A label such as Al1 counts that element's sites, in the structure's order.", "The formation energy is relative to hcp Mg, hcp Ru and fcc Al.", "Our list of phases has no other structure of this formula, so none was compared."], "structure": {"cell": {"a": 5.196, "b": 12.853, "c": 6.833, "beta": 110.5}, "sites": [["Mg", "2a", 0, 0, 0], ["Ru", "2d", 0, 0.5, 0.5], ["Al", "2c", 0, 0, 0.5], ["Al", "4e", 0.25, 0.25, 0], ["Al", "8j", 0.1012, 0.3943, 0.2165], ["Al", "8j", 0.1834, 0.1718, 0.3581]], "relaxed_in": "r²SCAN", "before_relaxation": {"source": "a calculated one from the Alexandria database", "space_group": "C2/m", "cell": {"a": 5.191, "b": 12.984, "c": 6.922, "beta": 109.64}, "sites": [["Mg", "2a", 0, 0, 0], ["Ru", "2d", 0, 0.5, 0.5], ["Al", "2c", 0, 0, 0.5], ["Al", "4e", 0.25, 0.25, 0], ["Al", "8j", 0.1027, 0.395, 0.2159], ["Al", "8j", 0.1831, 0.1717, 0.3593]]}}, "values": {"formation_energy_eV_per_atom": -0.109, "energy_above_hull_meV_per_atom": 80, "cohesive_energy_eV_per_atom": 3.76, "band_gap_eV": 0.0, "states_at_fermi_level_per_eV_per_atom": 0.42, "unenhanced_sommerfeld_coefficient_mJ_per_K2_per_mol_of_atoms": 0.98, "density_g_per_cm3": 3.28, "volume_Å3_per_atom": 16.44, "magnetic_order": "none", "dimensions_of_bonding": 3, "is_polar": false, "nearest_neighbours_Å": {"Ru–Al": 2.57, "Al–Al": 2.6, "Mg–Al": 3.18}, "neighbours": {"Mg": "18 Al at 3.18 to 3.47 Å and 2 Ru at 3.49 Å", "Ru": "10 Al (4 at 2.57, 2 at 2.60 and 4 at 2.72 Å) and 2 Mg at 3.49 Å [icosahedron]", "Al1": "2 Ru at 2.60 Å, 8 Al (4 at 2.66 and 4 at 2.72 Å) and 2 Mg at 3.42 Å [distorted icosahedron]", "Al2": "10 Al at 2.60 to 2.86 Å and 2 Mg at 3.47 Å [icosahedron]", "Al3": "1 Ru at 2.57 Å, 9 Al at 2.65 to 3.00 Å and 2 Mg at 3.24 and 3.25 Å [distorted icosahedron]", "Al4": "12 Al at 2.71 to 3.28 Å, 1 Ru at 2.72 Å and 1 Mg at 3.18 Å"}, "lowest_mixture_of_other_formulas": [{"formula": "RuAl6", "space_group": "Cmcm", "share_of_atoms": 0.538, "formation_energy_eV_per_atom": -0.346, "structure_is_from": "the Materials Project"}, {"formula": "MgAl2", "space_group": "P6_3/mmc", "share_of_atoms": 0.231, "formation_energy_eV_per_atom": -0.012, "structure_is_from": "the Materials Project"}, {"formula": "Al", "share_of_atoms": 0.231}], "energy_above_that_mixture_meV_per_atom": 80}, "notes_on_the_results": {"notes": ["No lower state came from starting with parallel or opposed spins."]}, "run_times": {"relaxation_and_ground_state": ["The learned potential PET-MAD, first guess at the structure, which DFT may not use (13 atoms): 11 s on 4 vCPUs (AMD EPYC).", "r²SCAN single point, 2 runs (13 atoms): 11 s (48 k-points, spin-polarised) and 14 s (192 k-points, light settings) on 4 vCPUs (AMD EPYC).", "r²SCAN single point, 6 runs (spin-polarised, light settings): from 9 s (13 atoms, 192 k-points) to 15 s (26 atoms, 96 k-points) on 16 vCPUs (AMD EPYC), summing to 76 s.", "r²SCAN relaxation, 2 runs (13 atoms): 10 s (192 k-points, 7 steps) and 15 s (450 k-points, 5 steps) on 16 vCPUs (AMD EPYC).", "r²SCAN single point with band energies (13 atoms, 240 k-points, bands at 338 k-points): 11 s on 16 vCPUs (AMD EPYC).", "Together these used 32 vCPU-minutes."]}}